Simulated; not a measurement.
{"formula": "HfGe2", "space_group": "Cmcm", "property": "Raman spectrum", "method": {"name": "harmonic modes at Γ, from force constants by perturbation theory in r²SCAN", "program": "The DFT code, with our own scripts for the modes and their symmetries", "known_error": "In our tests on 8 metals, half of 23 measured Raman lines were met within 2.1%, but three were 13 to 15% off."}, "notes": ["The lines' areas aren't calculated.", "The k-points can move a metal's low modes far: in our tests a denser mesh raised one by half in one metal, and made a large imaginary one real in another.", "The values leave out spin–orbit coupling."], "caution": "Some of these results are doubtful; see the notes after them.", "values": {"lines_allowed_by_symmetry": 9, "strongest_line_cm-1": null, "strongest_line_percent_of_area": null, "strongest_line_efficiency_1e-9_per_cm_per_sr": null, "total_efficiency_1e-9_per_cm_per_sr": null, "lines": [{"frequency_cm-1": 77, "symmetry": "B1g", "kinetic_energy_and_motion": "Hf 69%, Ge 31%"}, {"frequency_cm-1": 79, "symmetry": "B3g", "kinetic_energy_and_motion": "Hf 87%"}, {"frequency_cm-1": 128, "symmetry": "Ag", "kinetic_energy_and_motion": "Hf 99%"}, {"frequency_cm-1": 173, "symmetry": "Ag", "kinetic_energy_and_motion": "Ge 100%; stretches Hf–Ge"}, {"frequency_cm-1": 180, "symmetry": "B1g", "kinetic_energy_and_motion": "Ge 99%; stretches Ge–Ge"}, {"frequency_cm-1": 182, "symmetry": "B3g", "kinetic_energy_and_motion": "Ge 100%; stretches Ge–Ge"}, {"frequency_cm-1": 185, "symmetry": "Ag", "kinetic_energy_and_motion": "Ge 100%"}, {"frequency_cm-1": 200, "symmetry": "B1g", "kinetic_energy_and_motion": "Ge 70%, Hf 30%; stretches Hf–Ge"}, {"frequency_cm-1": 240, "symmetry": "B3g", "kinetic_energy_and_motion": "Ge 87%; stretches Hf–Ge"}], "optical_modes_by_where_symmetry_allows_them": {"Raman": "3Ag + 3B1g + 3B3g", "infrared": "2B1u + 2B2u + 2B3u"}}, "structure": {"cell": {"a": 3.788, "b": 15.046, "c": 3.747}, "sites": [["Hf", "4c", 0, 0.1065, 0.25], ["Ge", "4c", 0, 0.4409, 0.25], ["Ge", "4c", 0, 0.7499, 0.25]], "relaxed_in": "r²SCAN", "starting_structure": "a measured one from the Crystallography Open Database"}, "ground_state": {"method": "r²SCAN", "program": "dft", "energy_above_hull_meV_per_atom": 0, "magnetic_order": "none"}, "notes_on_the_results": {"notes": ["In r²SCAN the crystal has no gap, so any laser would be in resonance.", "A separate calculation of its harmonic spectrum, by frozen waves, found no imaginary mode at its own wavevectors."]}, "run_times": {"this_property": ["r²SCAN DFPT Γ-point phonons with their ground state (6 atoms, 800 k-points): 7.2 min on 16 vCPUs (AMD EPYC)."]}}